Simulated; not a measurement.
{"formula": "C11H14ClN3O", "space_group": "P2_1", "property": "electric field gradients and quadrupole couplings", "method": {"name": "r²SCAN+rVV10", "program": "dft", "known_error": "In our tests on 74 crystals, 83 quadrupole couplings of various elements lay typically 10% from the measured ones, and within 25% four times in five, though small ones can be far off."}, "notes": ["The gradients are for atoms at rest. Vzz is the tensor's principal value of largest size. A coupling is the size of eQVzz/h, for the isotope's tabulated quadrupole moment Q (Stone, IAEA, INDC(NDS)-0833, 2021). A site's number counts its element's sites in the structure's order.", "Our tests had no ²H, and no ¹⁴N in a molecule. Where water or a CH₃, NH₃ or NH₄ group turns, a measured coupling is an average, and can be far smaller.", "The remaining notes are on the crystal's structure and ground state.", "In a crystal of molecules, the gap in r²SCAN+rVV10 was typically 35 to 45% narrower than by G₀W₀ in our tests."], "caution": "Some of these results are doubtful; see the notes after them.", "values": {"sites": {"C1": {"Vzz_1e21_V_per_m2": 2.12, "asymmetry": 0.32}, "C2": {"Vzz_1e21_V_per_m2": -2.58, "asymmetry": 0.06}, "C3": {"Vzz_1e21_V_per_m2": 2.94, "asymmetry": 0.16}, "C4": {"Vzz_1e21_V_per_m2": 2.2, "asymmetry": 0.29}, "C5": {"Vzz_1e21_V_per_m2": 0.83, "asymmetry": 0.71}, "C6": {"Vzz_1e21_V_per_m2": 1.19, "asymmetry": 0.94}, "C7": {"Vzz_1e21_V_per_m2": -2.48, "asymmetry": 0.13}, "C8": {"Vzz_1e21_V_per_m2": 3.6, "asymmetry": 0.41}, "C9": {"Vzz_1e21_V_per_m2": 2.27, "asymmetry": 0.28}, "C10": {"Vzz_1e21_V_per_m2": 2.47, "asymmetry": 0.09}, "C11": {"Vzz_1e21_V_per_m2": 3.68, "asymmetry": 0.31}, "H1": {"Vzz_1e21_V_per_m2": 2.5, "asymmetry": 0.02, "isotope": "2H", "quadrupole_coupling_size_MHz": 0.173, "highest_NQR_line_MHz": 0.13}, "H2": {"Vzz_1e21_V_per_m2": 2.78, "asymmetry": 0.03, "isotope": "2H", "quadrupole_coupling_size_MHz": 0.192, "highest_NQR_line_MHz": 0.146}, "H3": {"Vzz_1e21_V_per_m2": 2.75, "asymmetry": 0.07, "isotope": "2H", "quadrupole_coupling_size_MHz": 0.19, "highest_NQR_line_MHz": 0.146}, "H4": {"Vzz_1e21_V_per_m2": 3.05, "asymmetry": 0.01, "isotope": "2H", "quadrupole_coupling_size_MHz": 0.211, "highest_NQR_line_MHz": 0.159}, "H5": {"Vzz_1e21_V_per_m2": 3.49, "asymmetry": 0.16, "isotope": "2H", "quadrupole_coupling_size_MHz": 0.241, "highest_NQR_line_MHz": 0.191}, "H6": {"Vzz_1e21_V_per_m2": 2.65, "asymmetry": 0.03, "isotope": "2H", "quadrupole_coupling_size_MHz": 0.183, "highest_NQR_line_MHz": 0.139}, "H7": {"Vzz_1e21_V_per_m2": 2.88, "asymmetry": 0.08, "isotope": "2H", "quadrupole_coupling_size_MHz": 0.199, "highest_NQR_line_MHz": 0.153}, "H8": {"Vzz_1e21_V_per_m2": 3.16, "asymmetry": 0.18, "isotope": "2H", "quadrupole_coupling_size_MHz": 0.219, "highest_NQR_line_MHz": 0.174}, "H9": {"Vzz_1e21_V_per_m2": 3.49, "asymmetry": 0.16, "isotope": "2H", "quadrupole_coupling_size_MHz": 0.241, "highest_NQR_line_MHz": 0.191}, "H10": {"Vzz_1e21_V_per_m2": 2.59, "asymmetry": 0.09, "isotope": "2H", "quadrupole_coupling_size_MHz": 0.179, "highest_NQR_line_MHz": 0.138}, "H11": {"Vzz_1e21_V_per_m2": 2.75, "asymmetry": 0.05, "isotope": "2H", "quadrupole_coupling_size_MHz": 0.19, "highest_NQR_line_MHz": 0.145}, "H12": {"Vzz_1e21_V_per_m2": 2.91, "asymmetry": 0.09, "isotope": "2H", "quadrupole_coupling_size_MHz": 0.201, "highest_NQR_line_MHz": 0.156}, "H13": {"Vzz_1e21_V_per_m2": 2.92, "asymmetry": 0.07, "isotope": "2H", "quadrupole_coupling_size_MHz": 0.202, "highest_NQR_line_MHz": 0.155}, "H14": {"Vzz_1e21_V_per_m2": 2.88, "asymmetry": 0.07, "isotope": "2H", "quadrupole_coupling_size_MHz": 0.199, "highest_NQR_line_MHz": 0.153}, "O": {"Vzz_1e21_V_per_m2": -14.1, "asymmetry": 0.38, "isotope": "17O", "quadrupole_coupling_size_MHz": 8.7, "highest_NQR_line_MHz": 2.54}, "N1": {"Vzz_1e21_V_per_m2": 2.0, "asymmetry": 0.36, "isotope": "14N", "quadrupole_coupling_size_MHz": 0.988, "highest_NQR_line_MHz": 0.829}, "N2": {"Vzz_1e21_V_per_m2": -6.46, "asymmetry": 0.15, "isotope": "14N", "quadrupole_coupling_size_MHz": 3.19, "highest_NQR_line_MHz": 2.51}, "N3": {"Vzz_1e21_V_per_m2": -6.66, "asymmetry": 0.25, "isotope": "14N", "quadrupole_coupling_size_MHz": 3.29, "highest_NQR_line_MHz": 2.67}, "Cl": {"Vzz_1e21_V_per_m2": -3.35, "asymmetry": 0.48, "Vzz_axis": "at 86° to the line to its nearest atom, an H", "isotope": "35Cl", "quadrupole_coupling_size_MHz": 6.62, "highest_NQR_line_MHz": 3.43}}}, "structure": {"cell": {"a": 7.446, "b": 5.2, "c": 14.279, "beta": 102.22}, "sites": [["C", "2a", -0.0148, 0.0183, 0.3361], ["C", "2a", 0.0109, 0.2373, 0.3969], ["C", "2a", 0.1377, 0.8703, 0.3273], ["C", "2a", 0.1838, 0.3124, 0.448], ["C", "2a", 0.2075, 0.5, 0.7049], ["C", "2a", 0.2973, 0.2928, 0.771], ["C", "2a", 0.2891, 0.7032, 0.6684], ["C", "2a", 0.3671, 0.3675, 0.8763], ["C", "2a", 0.3094, 0.9452, 0.3775], ["C", "2a", 0.3326, 0.1633, 0.437], ["C", "2a", 0.5164, 0.5711, 0.89], ["H", "2a", 0.1118, 0.3204, 0.9098], ["H", "2a", 0.1621, 0.6351, 0.8952], ["H", "2a", 0.1218, 0.7015, 0.2816], ["H", "2a", 0.2598, 0.4752, 0.9934], ["H", "2a", 0.1843, 0.9988, 0.5688], ["H", "2a", 0.2016, 0.1332, 0.77], ["H", "2a", 0.2015, 0.4822, 0.493], ["H", "2a", 0.2212, 0.128, 0.123], ["H", "2a", 0.2929, 0.8081, 0.1376], ["H", "2a", 0.4209, 0.1934, 0.9144], ["H", "2a", 0.4162, 0.2133, 0.7473], ["H", "2a", 0.4322, 0.7572, 0.6811], ["H", "2a", 0.4293, 0.834, 0.3708], ["H", "2a", 0.4696, 0.2167, 0.4747], ["O", "2a", 0.4855, 0.7934, 0.9133], ["N", "2a", 0.2156, 0.4586, 0.9205], ["N", "2a", 0.1587, 0.8451, 0.6075], ["N", "2a", 0.3228, -0.0056, 0.1267], ["Cl", "2a", 0.0428, 0.473, 0.1137]], "relaxed_in": "r²SCAN+rVV10", "starting_structure": "a measured one from the Crystallography Open Database"}, "ground_state": {"method": "r²SCAN+rVV10", "program": "dft", "energy_above_hull_meV_per_atom": 136, "magnetic_order": "none"}, "notes_on_the_results": {"notes": ["By Löwdin's projections, Cl's p orbital along the axis of Vzz holds 1.95 electrons, and the two across it 1.87 each on average. These counts move charge from anions to cations, so they compare only between sites with like neighbours, and to about 0.03 electron. In our tests an imbalance of under 0.2 electron followed the gradient poorly.", "Where the asymmetry is near 1, Vzz's sign and axis say little.", "The remaining notes are on the crystal's structure and ground state.", "The crystal's relaxation moved far from the starting structure.", "Its volume ends 7% smaller than in the measured structure from which it began. The calculation leaves out thermal and zero-point expansion."]}, "run_times": {"this_property": ["r²SCAN+rVV10 single point with electric field gradients (60 atoms, 80 k-points): 24 s on 16 vCPUs (AMD EPYC).", "r²SCAN+rVV10 single point (60 atoms, 80 k-points): 39 s on 16 vCPUs (AMD EPYC).", "Together these used 17 vCPU-minutes."]}}